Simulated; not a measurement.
{"title": "The residual resistivity of Al (fcc) with Nb on sites of Al, 2.9 for each 100 of all its sites", "composition, at.%": {"Al": 97.1, "Nb": 2.9}, "the perfect crystal": "Al (fcc), Fm-3m (225)", "series": ["The residual resistivity of Al (fcc) with Nb on sites of Al", "The residual resistivity of Al (fcc) with defects, about 3 for each 100 of all the crystal's sites", "The residual resistivity of metals with Nb on sites of the host, about 3 for each 100 of all the crystal's sites"], "method": "The Kubo–Greenwood formula, summed by our own script on the levels and velocities of plane-wave PAW DFT in VASP 6.6.1, in r²SCAN, PBEsol and LDA, all on structures that PBEsol relaxed at 400 eV on 2×2×2 k-points. Each method has one self-consistent run on each cell, on 8 other inequivalent k-points, at 400 eV, with a Gaussian smearing of 0.1 eV and the PBE PAW datasets Al and Nb_pv. The runs have no spin, and no moments were tried. A periodic cell conducts perfectly by itself, so each one's conductivity, as a mean over directions, was summed with an added scattering rate η of 0.1 to 0.5 eV (a Lorentzian's half width), and fitted to 1/(ρ + aη) + cη. The result is the cells' mean ρ, and the extrapolation is our own. The atoms are at rest, so it leaves out phonons, as well as grain boundaries, surfaces, spin–orbit coupling and localisation beyond the cell.", "structures found by": "Three supercells of different shapes each had 208 Al sites. In each, 6 random Al atoms were replaced by Nb. Each cell was shaken and relaxed on the learned potential PET-MAD, and PBEsol then relaxed its atoms and its cell. The disorder is frozen in, and wasn't annealed. We didn't calculate whether the crystal would hold so much, or would hold it in this form, so a real film may instead have other defects, clusters or a second phase.", "our tests": "We compared about 680 of our results with about 3 defects for each 100 sites, in PBEsol, with the dilute limit by another method and program, which they needn't match exactly. In hosts with ample carriers, about 530 defects with no spin gave a median of 0.99 times that limit, with four fifths between 0.78 and 1.22 times, and all between 0.3 and 2.5. Another 70 weak scatterers, whose limit is under 5 µΩ·cm, gave 0.8 to 2.3 times, and 34 that were run with spin 0.2 to 1.9. In semimetals and other hosts with few carriers, 46 gave 0.1 to 3.3 times. That leaves out the cases that we call unresolved and ten whose guests lay in another place, and no larger amount was compared. The functionals share these errors, so their spread is no bound on them.", "lab check": "This method narrowly passed its lab check on crystals. r²SCAN (or PBEsol, for three with moments) was off by a factor of 1.32 on average, where our limit for passing is 1.35, against the measured residual resistivities of 21 crystals with 2 to 26% of vacancies or solutes. It gave 0.6 to 1.3 times the measured value, but 3.5 times for one nitride whose perfect crystal is unstable. It put in the right order all ten pairs that differ only in amount, and whose measured values differ by over 20%. None had interstitials or exchanged atoms, and none was of NiAl, TiN, Ru, Mo, Rh or Ir.", "results": {"r²SCAN": {"the residual resistivity, in µΩ·cm": 19.1, "the same from each cell alone, µΩ·cm": [19.6, 18.4, 19.3], "the same from η of 0.2 to 0.6 eV, µΩ·cm": 20.2, "the same for the perfect crystal, which should give zero, µΩ·cm": 0.0, "states at the Fermi level, per eV and atom": 0.38, "the perfect crystal's states there": 0.41}, "PBEsol": {"the residual resistivity, in µΩ·cm": 18.6, "the same from each cell alone, µΩ·cm": [19.3, 17.7, 18.7], "the same from η of 0.2 to 0.6 eV, µΩ·cm": 19.5, "the same for the perfect crystal, which should give zero, µΩ·cm": 0.1, "states at the Fermi level, per eV and atom": 0.41, "the perfect crystal's states there": 0.43}, "LDA": {"the residual resistivity, in µΩ·cm": 18.4, "the same from each cell alone, µΩ·cm": [19.2, 17.6, 18.5], "the same from η of 0.2 to 0.6 eV, µΩ·cm": 19.3, "the same for the perfect crystal, which should give zero, µΩ·cm": 0.1, "states at the Fermi level, per eV and atom": 0.41, "the perfect crystal's states there": 0.42}}, "the methods' range, as % of their mean": 4, "the resistivity over the number of defects for each 100 of all the sites, µΩ·cm": {"r²SCAN": 6.6, "PBEsol": 6.4, "LDA": 6.4}, "each element's rough share of the states at the Fermi level within the atoms' spheres, in r²SCAN, %": {"Al": 75, "Nb": 25}, "the relaxed cells, in PBEsol": {"density, g/cm³": 2.96, "the perfect crystal's density, g/cm³": 2.76, "swelling over the perfect crystal with as many sites, % by volume (unsure by 0.5 points or more)": -0.1, "the largest principal strain of any cell against the perfect crystal, at equal volumes, % (unsure by up to 2 points)": 0.5, "rms move of the atoms from their sites, Å": 0.04, "shortest and typical distance from an atom of the first element to the nearest of the second, Å": {"Nb–Nb": [2.81, 4.41], "Nb–Al": [2.75, 2.79], "Al–Al": [2.72, 2.81]}}, "the first cell": {"vectors, Å": [[4.048, -10.029, 10.016], [4.016, -8.035, -12.019], [14.097, 6.012, 0.024]], "atoms, Å": [["Al", 18.03, -4.01, -10.02], ["Al", 18.11, -6.0, -8.04], ["Al", 18.12, -8.01, -6.02], ["Al", 16.11, -12.02, -3.99], ["Al", 18.12, -10.03, -4.01], ["Al", 20.15, -8.03, -4.01], ["Al", 16.1, -14.1, -1.99], ["Al", 18.09, -12.06, -1.99], ["Al", 20.12, -10.02, -2.01], ["Al", 12.01, -6.05, -9.96], ["Al", 14.07, -4.07, -10.01], ["Al", 16.03, -1.99, -10.02], ["Al", 10.06, -10.03, -8.06], ["Al", 12.08, -8.04, -8.02], ["Al", 14.11, -6.03, -8.02], ["Al", 16.08, -4.05, -8.03], ["Al", 10.06, -12.02, -6.02], ["Al", 12.1, -10.03, -6.03], ["Al", 14.11, -8.02, -6.01], ["Al", 16.11, -6.04, -5.97], ["Al", 18.08, -4.04, -5.99], ["Al", 10.07, -14.04, -4.0], ["Al", 12.09, -12.02, -4.01], ["Al", 14.09, -10.02, -4.01], ["Al", 16.11, -8.04, -3.98], ["Al", 18.14, -6.05, -3.98], ["Al", 10.03, -16.06, -1.99], ["Al", 12.09, -14.02, -2.01], ["Al", 14.12, -12.04, -2.01], ["Al", 16.11, -10.04, -1.98], ["Al", 18.12, -8.03, -1.99], ["Al", 16.11, -12.06, 0.02], ["Al", 18.11, -10.03, 0.01], ["Al", 20.15, -8.02, 0.01], ["Al", 6.0, -8.05, -10.03], ["Al", 8.01, -6.01, -10.03], ["Al", 10.03, -4.04, -10.02], ["Al", 6.03, -10.05, -8.06], ["Al", 8.04, -8.07, -8.04], ["Al", 10.01, -6.05, -7.99], ["Al", 12.09, -4.04, -7.99], ["Al", 14.11, -2.02, -8.0], ["Al", 16.1, 0.0, -8.02], ["Al", 6.06, -12.02, -6.03], ["Al", 8.05, -10.04, -5.99], ["Al", 10.06, -8.06, -6.02], ["Al", 12.08, -6.04, -6.01], ["Al", 14.12, -4.03, -5.99], ["Al", 16.11, -2.0, -5.97], ["Al", 8.05, -12.04, -4.0], ["Al", 10.08, -10.04, -4.0], ["Al", 12.09, -8.03, -4.01], ["Al", 14.09, -6.04, -3.97], ["Al", 16.12, -4.05, -3.98], ["Al", 8.05, -14.05, -2.01], ["Al", 10.07, -12.03, -2.0], ["Al", 12.09, -10.03, -2.0], ["Al", 14.11, -8.04, -1.99], ["Al", 16.11, -6.04, -1.97], ["Al", 18.11, -4.03, -1.99], ["Al", 8.05, -16.06, -0.03], ["Al", 10.08, -14.04, 0.0], ["Al", 12.1, -12.03, 0.01], ["Al", 14.11, -10.05, 0.02], ["Al", 16.12, -8.03, 0.04], ["Al", 18.13, -6.03, 0.05], ["Al", 14.11, -12.06, 2.03], ["Al", 16.12, -10.06, 2.03], ["Al", 18.15, -8.06, 2.04], ["Al", 3.98, -8.04, -8.03], ["Al", 6.04, -6.04, -8.01], ["Al", 8.03, -4.02, -7.99], ["Al", 6.03, -8.04, -6.01], ["Al", 8.04, -6.02, -5.98], ["Al", 10.07, -4.02, -6.0], ["Al", 12.09, -2.01, -5.98], ["Al", 14.12, -0.01, -5.96], ["Al", 6.04, -10.03, -4.01], ["Al", 8.07, -8.03, -3.99], ["Al", 10.09, -6.03, -4.0], ["Al", 12.1, -4.02, -4.0], ["Al", 14.12, -1.99, -4.0], ["Al", 6.05, -12.03, -2.01], ["Al", 8.05, -10.05, -1.99], ["Al", 10.08, -8.03, -2.0], ["Al", 12.1, -6.03, -1.99], ["Al", 14.12, -4.01, -1.99], ["Al", 16.1, -2.01, -1.98], ["Al", 8.06, -12.04, 0.0], ["Al", 10.08, -10.04, 0.01], ["Al", 12.09, -8.03, 0.0], ["Al", 14.1, -6.03, 0.02], ["Al", 16.12, -4.03, 0.03], ["Al", 8.07, -14.08, 2.01], ["Al", 10.07, -12.06, 2.03], ["Al", 12.08, -10.05, 2.0], ["Al", 14.11, -8.04, 2.0], ["Al", 16.14, -6.04, 2.05], ["Al", 18.14, -4.04, 2.05], ["Al", 14.08, -10.04, 4.03], ["Al", 16.14, -8.06, 4.03], ["Al", 18.16, -6.04, 4.07], ["Al", 4.01, -6.03, -5.99], ["Al", 6.02, -4.02, -5.96], ["Al", 8.04, -2.02, -5.98], ["Al", 4.01, -8.03, -4.01], ["Al", 6.06, -6.02, -3.97], ["Al", 8.07, -4.01, -3.98], ["Al", 10.06, -2.0, -3.99], ["Al", 12.04, -0.01, -4.01], ["Al", 14.16, 1.99, -3.99], ["Al", 6.04, -8.03, -2.01], ["Al", 8.07, -6.02, -1.98], ["Al", 10.11, -4.03, -1.99], ["Al", 12.12, -1.99, -2.02], ["Al", 14.14, 0.01, -2.0], ["Al", 6.05, -10.03, 0.0], ["Al", 8.05, -8.04, 0.02], ["Al", 10.08, -6.04, 0.02], ["Al", 12.13, -4.02, -0.01], ["Al", 14.12, -1.99, 0.03], ["Al", 16.15, -0.01, 0.09], ["Al", 6.07, -12.05, 2.01], ["Al", 8.07, -10.05, 2.02], ["Al", 10.07, -8.04, 2.01], ["Al", 12.1, -6.04, 2.0], ["Al", 14.12, -4.04, 2.03], ["Al", 16.13, -2.04, 2.06], ["Al", 8.07, -12.05, 4.03], ["Al", 10.08, -10.04, 4.04], ["Al", 12.07, -8.05, 3.99], ["Al", 14.09, -6.05, 4.02], ["Al", 16.12, -4.04, 4.05], ["Al", 14.07, -8.03, 6.02], ["Al", 16.1, -6.05, 6.02], ["Al", 18.14, -4.02, 6.06], ["Al", 2.05, -4.03, -5.96], ["Al", 4.0, -4.0, -3.94], ["Al", 6.03, -2.0, -3.93], ["Al", 8.04, 0.0, -3.95], ["Al", 4.02, -6.07, -2.01], ["Al", 6.03, -4.01, -1.98], ["Al", 8.12, -2.03, -1.97], ["Al", 10.08, 0.03, -2.0], ["Al", 12.11, 1.97, -2.07], ["Al", 14.06, 4.0, -1.99], ["Al", 4.02, -8.05, 0.0], ["Al", 6.04, -6.02, 0.01], ["Al", 8.07, -4.01, 0.01], ["Al", 10.15, -2.0, 0.0], ["Al", 12.11, 0.02, -0.01], ["Al", 14.12, 2.01, 0.01], ["Al", 6.07, -8.05, 2.02], ["Al", 8.06, -6.02, 2.01], ["Al", 10.09, -4.04, 2.02], ["Al", 12.11, -2.04, 1.99], ["Al", 14.1, 0.02, 2.02], ["Al", 6.08, -10.04, 4.03], ["Al", 8.08, -8.03, 4.02], ["Al", 10.09, -6.05, 4.03], ["Al", 12.1, -4.04, 4.02], ["Al", 14.11, -2.0, 4.0], ["Al", 16.13, 0.02, 4.01], ["Al", 6.09, -11.99, 6.09], ["Al", 8.09, -10.03, 6.08], ["Al", 10.08, -8.04, 6.07], ["Al", 12.08, -6.04, 6.04], ["Al", 14.09, -4.02, 6.03], ["Al", 16.11, -1.99, 6.0], ["Al", 14.09, -6.05, 8.01], ["Al", 16.09, -4.01, 8.01], ["Al", 2.06, -4.01, -2.01], ["Al", 6.04, 0.03, -1.93], ["Al", 4.06, -4.06, 0.0], ["Al", 6.08, -1.97, 0.01], ["Al", 8.1, 0.01, 0.01], ["Al", 10.07, 2.0, 0.0], ["Al", 12.04, 3.97, -0.02], ["Al", 4.07, -6.07, 2.04], ["Al", 6.06, -3.98, 1.98], ["Al", 8.12, -1.98, 2.0], ["Al", 10.1, 0.04, 2.01], ["Al", 4.05, -8.05, 4.04], ["Al", 6.06, -6.01, 4.01], ["Al", 8.08, -4.01, 4.01], ["Al", 10.12, -2.0, 4.0], ["Al", 12.1, 0.02, 3.98], ["Al", 6.07, -8.03, 6.03], ["Al", 8.07, -6.01, 6.03], ["Al", 10.09, -4.02, 6.04], ["Al", 12.1, -1.99, 6.02], ["Al", 6.03, -10.04, 8.07], ["Al", 8.02, -8.0, 8.05], ["Al", 10.1, -6.04, 8.04], ["Al", 1.97, -2.01, 0.01], ["Al", 6.02, 1.96, -0.01], ["Al", 2.08, -4.01, 2.01], ["Al", 6.01, 0.0, 1.97], ["Al", 4.06, -3.98, 3.97], ["Al", 4.04, -6.02, 6.02], ["Al", 4.01, -8.03, 8.01], ["Al", 22.08, -12.08, -1.99], ["Nb", 16.13, -0.03, -3.96], ["Nb", 12.11, -8.03, 8.04], ["Nb", 4.05, -1.98, -1.9], ["Nb", 12.09, 1.99, 1.97], ["Nb", 3.96, 0.07, 0.02], ["Nb", 4.04, -2.01, 1.93]]}, "run_times": ["relaxations with the learned potential PET-MAD, and not DFT, 4 runs (208 atoms): 34 to 49 s each on 4 vCPUs (AMD EPYC, Intel Xeon).", "PBEsol relaxation, in VASP, 4 runs (208 atoms): 243 to 5,224 s each on 32 vCPUs (AMD EPYC, Intel Xeon).", "r²SCAN single point with optical matrix elements, in VASP, 6 runs (208 atoms): 614 to 1,690 s each on 32 vCPUs (AMD EPYC, Intel Xeon).", "PBEsol single point with optical matrix elements, in VASP, 6 runs (208 atoms): 307 to 980 s each on 32 vCPUs (AMD EPYC, Intel Xeon).", "LDA single point with optical matrix elements, in VASP, 6 runs (208 atoms): 200 to 1,001 s each on 32 vCPUs (AMD EPYC)."]}